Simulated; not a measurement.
{"formula": "Ni9IrGa2", "space_group": "P4/mmm", "property": "magnetic ground state among collinear orders", "method": {"name": "r²SCAN", "program": "dft", "known_error": "On metals of V to Ni other than oxides and halides in our tests, it told rightly whether a magnet has a net moment or is an antiferromagnet in 82 of 96, made strong magnets' net moments 14% too large on average, and gave moments to 13 of 22 that have no magnetic order. Its competing phases and elements may have used any of our builds. Put on one zero, their energies agreed within 0.13 meV per atom in nine of ten, but about one magnetic run in fifty ended in another state."}, "notes": ["The moments are spins alone, and a site's is that within a sphere whose radius is about 0.4 of its atom's shortest bond.", "A label such as Ni1 counts that element's sites, in the structure's order.", "The values with spin–orbit coupling rest on a further run, with no atom moved and the spins started along c. All the others leave it out.", "Moments that are too large can reverse the polarisation's sign, as they do in iron.", "In our tests r²SCAN made most magnetic metals' net moments too large, a few by over half. A weak moment can be several times too large, and even a large one may not be real.", "The magnetic orders were compared without spin–orbit coupling, which is strong on Ir, and can change which is lowest."], "caution": "Some of these results are doubtful; see the notes after them.", "structure": {"cell": {"a": 3.568, "c": 10.627}, "sites": [["Ni", "1a", 0, 0, 0], ["Ni", "2e", 0, 0.5, 0.5], ["Ni", "2g", 0, 0, 0.3343], ["Ni", "4i", 0, 0.5, 0.1687], ["Ir", "1c", 0.5, 0.5, 0], ["Ga", "2h", 0.5, 0.5, 0.3367]], "relaxed_in": "r²SCAN", "starting_structure": "a calculated one from the Alexandria database"}, "values": {"magnetic_order": "ferromagnetic", "kind_of_order_is_decided_in_this_method": true, "net_moment_μB_per_formula_unit": 5.08, "magnetisation_T": 0.44, "site_moments_μB": {"Ni1": 0.7, "Ni2": 0.31, "Ni3": 0.44, "Ni4": 0.64, "Ir": 0.8}, "spin_polarisation_at_fermi_level_percent": -55, "with_spin_orbit": {"sizes_of_spin_moments_μB": {"Ni": {"from": 0.3, "to": 0.61}, "Ir": 0.72}, "net_spin_moment_μB_per_formula_unit": 4.66}, "without_it_on_the_same_k_points": {"sizes_of_spin_moments_μB": {"Ni": {"from": 0.34, "to": 0.69}, "Ir": 0.8}, "net_spin_moment_μB_per_formula_unit": 5.22}, "list_of_orders": [{"order": "parallel spins", "energy_meV_per_magnetic_atom": 0}, {"order": "spins opposed in all of the Ni3–Ni3 pairs at 3.52 Å (0.2 to 0.7 μB on only 7/9 of the Ni)", "energy_meV_per_magnetic_atom": 10.1}, {"order": "no moments", "energy_meV_per_magnetic_atom": 37}]}, "ground_state": {"method": "r²SCAN", "program": "dft", "energy_above_hull_meV_per_atom": 17}, "notes_on_the_results": {"notes": ["By their coarse meshes of k-points, the list's energies can be several meV off.", "The polarisation is averaged over about 0.1 eV, and is negative since it favours the minority spin.", "This is the lowest state found from 13 collinear starts. The list's distances and energies, per magnetic atom, are from rougher runs with fewer k-points, on the structure relaxed from parallel spins. With the two compared states relaxed and with the full k-points, the best other state lies 9.2 meV per magnetic atom higher. The atoms that count as magnetic here are 7/9 of the Ni and all of the Ir."]}}